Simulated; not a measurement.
{"formula": "Ga4Sb3As", "space_group": "P-43m", "property": "lattice thermal conductivity", "of": {"temperature_K": 300}, "method": {"name": "the phonons' Boltzmann equation with three-phonon, four-phonon and isotope scattering, and wave-like tunnelling between branches, on forces from r²SCAN+rVV10", "program": "The DFT code, phono3py 4.13 and FourPhonon 1.3, with our own scripts for the force constants", "known_error": "In our test of r²SCAN near 300 K on 44 crystals that are bonded in three dimensions, it lay typically 13% above single crystals' measured values and 50% above polycrystals', and one in ten was off by a factor of 2."}, "notes": ["The conductivity is the ordered model's. Scattering by disorder is left out, so the disordered alloy's may be several times lower, above all where it mixes unlike masses.", "The conductivity is a mean over directions, for the perfect lattice as it is at 0 K, whether or not that survives to this temperature.", "The force constants were fitted to the forces in 78 randomly displaced supercells, without the long-range forces of Born charges, for which the crystal's gap in r²SCAN+rVV10 is too narrow.", "The strongest bonds set the cubic forces' share, which says little of a loosely held atom.", "The carriers' medians are weighted by the heat that each mode carries, and that of the free path needn't be the product of the other two. These medians follow whichever modes still carry the heat, so more scattering can raise them.", "Branches are counted from the lowest at each wavevector.", "The phonons' mesh has 1,331 wavevectors, and a listed mode's share of the heat is that of all its equivalent wavevectors together. The modes nearest Γ also stand for the longer waves that the mesh misses, so their shares, and those of the lowest frequencies, depend on the mesh.", "Tunnelling between branches is in the conductivity, and is left out of the shares of the heat and of the medians. Tunnelling isn't calculated again for any figure in grains, with one isotope or without four-phonon scattering.", "The grains' walls are taken to scatter every phonon.", "Wavevectors q are in the reciprocal axes of the conventional cell.", "The values leave out spin–orbit coupling.", "The remaining notes are on the crystal's structure and ground state.", "With spin–orbit coupling a gap in r²SCAN+rVV10 is usually too narrow, so it needn't be nearer the real one than the gap without."], "caution": "The crystal's structure or ground state is in some doubt; see the notes after the results.", "values": {"conductivity_W_per_m_K": 26, "isotopically_pure_conductivity_W_per_m_K": 26, "conductivity_in_100_nm_grains_W_per_m_K": 9.1, "lattice_thermal_diffusivity_mm2_per_s": 18, "isochoric_heat_capacity_MJ_per_m3_K": 1.46, "heat_carriers": {"median_free_path_nm": 300, "median_speed_km_per_s": 2.3, "median_lifetime_ps": 110, "percent_of_heat_capacity_that_carries_half_the_heat": 1.5}, "frequency_below_which_heat_is_carried_cm-1": {"50%": 41, "90%": 90}, "percent_of_heat_by_frequency_cm-1": {"0 to 20": 14, "20 to 40": 31, "40 to 60": 29, "60 to 80": 13, "80 to 100": 4, "100 to 120": 4, "over 120": 5}, "percent_of_heat_by_branch": {"1": 27, "2": 27, "3": 20, "4": 2, "5": 3, "6": 4, "7 to 24": 17}, "modes_that_carry_the_most_heat": [{"branch": 3, "at": "q = (1/11, 1/11, 0)", "equivalent_wavevectors": 12, "frequency_cm-1": 32, "speed_km_per_s": 4.3, "lifetime_ps": 280, "percent_of_heat": 5.5}, {"branch": 3, "at": "q = (1/11, 0, 0)", "equivalent_wavevectors": 6, "frequency_cm-1": 21, "speed_km_per_s": 4.1, "lifetime_ps": 510, "percent_of_heat": 5.3}, {"branch": 2, "at": "q = (1/11, 1/11, 0)", "equivalent_wavevectors": 12, "frequency_cm-1": 20, "speed_km_per_s": 2.8, "lifetime_ps": 410, "percent_of_heat": 3.4}, {"branch": 1, "at": "q = (1/11, 0, 0)", "equivalent_wavevectors": 6, "frequency_cm-1": 14, "speed_km_per_s": 2.7, "lifetime_ps": 640, "percent_of_heat": 2.9}, {"branch": 2, "at": "q = (1/11, 0, 0)", "equivalent_wavevectors": 6, "frequency_cm-1": 14, "speed_km_per_s": 2.7, "lifetime_ps": 640, "percent_of_heat": 2.9}, {"branch": 1, "at": "q = (1/11, 1/11, 0)", "equivalent_wavevectors": 12, "frequency_cm-1": 14, "speed_km_per_s": 2.0, "lifetime_ps": 640, "percent_of_heat": 2.8}, {"branch": 1, "at": "q = (2/11, 1/11, 0)", "equivalent_wavevectors": 24, "frequency_cm-1": 25, "speed_km_per_s": 2.5, "lifetime_ps": 270, "percent_of_heat": 2.7}, {"branch": 3, "at": "q = (2/11, 1/11, 0)", "equivalent_wavevectors": 24, "frequency_cm-1": 48, "speed_km_per_s": 3.9, "lifetime_ps": 88, "percent_of_heat": 2.3}], "heat_capacity_weighted_anharmonic_linewidth_percent_of_frequency": 0.55, "cubic_forces_at_classical_thermal_displacements_percent_of_harmonic": 17, "four_phonon_percent_of_heat_carrying_phonons_scattering": 14, "tunnelling_percent_of_conductivity": 1}, "measured": ["Measured on GaAs0.25Sb0.75 (alloy, F-43m): thermal conductivity 0.058 W/(cm K) (ceramic, 300 K, total, hot pressed).", "Measured on GaAs0.25Sb0.75 (alloy, F-43m): thermal conductivity 0.058 W/(cm K), or 5.8 W/(m K) (ceramic, 300 K, total, hot pressed)."], "structure": {"cell": {"a": 5.993}, "sites": [["Ga", "4e", 0.241, 0.241, 0.241], ["Sb", "3c", 0, 0.5, 0.5], ["As", "1a", 0, 0, 0]], "relaxed_in": "r²SCAN+rVV10", "starting_structure": "an ordered model of a disordered alloy, made by putting other elements into a structure from the Materials Project or the Crystallography Open Database and relaxing it with the learned potential PET-OMat"}, "ground_state": {"method": "r²SCAN+rVV10", "program": "dft", "energy_above_hull_meV_per_atom": 24, "magnetic_order": "none"}, "notes_on_the_results": {"notes": ["The conductivity would be 18% higher without four-phonon scattering, and 1% lower in the relaxation-time approximation.", "Our own correction for the longest sound waves, which phono3py's mesh samples poorly, gives 10% of the conductivity.", "A separate calculation of its harmonic spectrum, by frozen waves, found no imaginary mode at its own wavevectors.", "The remaining notes are on the crystal's structure and ground state.", "In r²SCAN+rVV10, a gap as narrow as this crystal's is often half the real one, or less."]}, "run_times": {"this_property": ["Drawing of randomly displaced supercells: 1 s on 4 vCPUs (AMD EPYC).", "r²SCAN+rVV10 single point, 82 runs: from 9 s (24 atoms, 24 k-points) to 51 s (40 atoms, 48 k-points) on 16 vCPUs, summing to 26 min.", "phono3py and FourPhonon, phonon Boltzmann transport with three-phonon scattering and randomly sampled four-phonon processes, after a fit of force constants to given forces (8 atoms, 1,331 three-phonon q-points): 60 s on 16 vCPUs (Intel Xeon).", "Together these used 7.3 vCPU-hours."]}}